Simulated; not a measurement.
{"formula": "RhTeCl", "space_group": "C2/m", "property": "Bader charges", "method": {"name": "r²SCAN+rVV10, with Bader's analysis of the density", "program": "our DFT code", "known_error": "In our tests on over 100 crystals, our DFT code's and VASP's mean charges of an element differed by 0.01 e in the median, and by about 0.3 e at most, in perchlorates, where our DFT code's match a calculation with all the electrons."}, "notes": ["A Bader charge is not an oxidation state: in a salt it's usually smaller, and in an alloy it also counts how the atoms share the space.", "Our own script averages the atoms' charges, and gives any maximum of the density on a bond between two like atoms of a non-metal or metalloid to those atoms.", "The values leave out spin–orbit coupling."], "caution": "The crystal's structure or ground state is in some doubt; see the notes after the results.", "structure": {"cell": {"a": 13.031, "b": 3.665, "c": 6.661, "beta": 118.63}, "sites": [["Rh", "4i", 0.2485, 0, 0.2532], ["Te", "4i", 0.3664, 0, 0.0348], ["Cl", "4i", 0.1316, 0, 0.464]], "relaxed_in": "r²SCAN+rVV10", "starting_structure": "a calculated one from the Materials Project"}, "values": {"mean_charges_e": {"Rh": 0.18, "Te": 0.35, "Cl": -0.53}, "mean_basin_volumes_Å3": {"Rh": 16.8, "Te": 28.8, "Cl": 24.3}}, "ground_state": {"method": "r²SCAN+rVV10", "program": "our DFT code", "energy_above_hull_meV_per_atom": 0, "magnetic_order": "none"}, "notes_on_the_results": {"notes": ["The remaining notes are on the crystal's structure and ground state.", "In our tests on compounds of Rh, Ir, Pd, Pt or Au with oxygen or a halogen, so narrow a gap in r²SCAN+rVV10 was typically 45 to 65% narrower than HSE06's, which may itself be too wide."]}, "run_times": {"this_property": ["Our DFT code, r²SCAN+rVV10 single point with Bader charges (6 atoms, 288 k-points): 20 s on 4 vCPUs (AMD EPYC)."]}}